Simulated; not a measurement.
{"material": "perovskite BaTiO₃ with 2 La for Ba and 1 Ba vacancy in 8 formula units, in the lowest arrangement found, stress-free", "wanted": "its permittivity, soft modes and gap, as a capacitor's dielectric", "series": ["perovskite ATiO₃ with 2 La for A and 1 A vacancy in 8 formula units, in the lowest arrangement found, stress-free: A changes", "perovskite BaTiO₃ with 2 M for Ba and 1 Ba vacancy in 8 formula units, in the lowest arrangement found, stress-free: M changes", "perovskite BaMO₃ with 2 La for Ba and 1 Ba vacancy in 8 formula units, in the lowest arrangement found, stress-free: M changes"], "method": "Plane-wave PAW DFT in VASP 6.6.1 (a patched build, r10), at 0 K and without spin, in a neutral periodic cell, Ba₅La₂Ti₈O₂₄. It has a cutoff of 600 eV, mostly the GW potentials, a correction for Pulay stress, and 8 k-points, moved a quarter of a step off Γ. The learned potential PET-MAD relaxed all 6 distinct arrangements of the added and missing atoms. It then searched for distortions from 190 shaken starts, and PBEsol relaxed its lowest 6 minima and went on from the lowest. The arrangements had two searches, of which the second and longer favoured symmetric ones, and replaced the first only if PBEsol put it 3 meV per formula unit lower. As the cell repeats, its added La atoms form endless rows of sites under 4 Å apart. Each functional relaxed the atoms and the lattice itself, and went on downhill wherever a vibration at Γ was unstable, alone or with a strain, whose stiffness was taken from the learned potential. So only distortions with this cell's period were tried. Force constants are by central differences: along all 114 directions in PBEsol, and along the soft and polar ones (15 in r²SCAN+rVV10 and 33 in the LDA) in the others, with PBEsol's between the rest. Optical permittivities and Born charges are by perturbation theory, which VASP doesn't have for meta-GGAs. So each permittivity that is labelled r²SCAN+rVV10 has that functional's structure and forces, but PBEsol's optical part and Born charges on that structure. For fields of 1 MV/cm, the atoms are relaxed at fixed strain under the field's forces on their zero-field Born charges, with the symmetry that the field leaves. Gaps are on a finer mesh through Γ. A hybrid's is for the r²SCAN+rVV10 structure, as PBEsol's gap there plus the hybrid's change from it on a coarse mesh. The dielectric-dependent hybrid is PBE0 with its share of exact exchange set to 1 over PBEsol's mean optical permittivity there.", "definitions": "Permittivities are relative and at fixed strain, for one domain with classical ions at 0 K, and have no part from moving walls, hopping defects or carriers. a, b and c are the conventional axes of the ideal perovskite structure, as this cell deforms them. Where it shears them, values along a, b and c are along the three perpendicular directions that lie nearest to them. A mean is a third of the trace. A numerical range is for every force constant being 0.1 eV/Å² stiffer or softer, and a permittivity is given as over a value where a direction that carries a dipole is too flat to resolve. The permittivity between two fields is the change in electric displacement over the change in field, each applied to the relaxed cell. An axis's soft mode is the lowest transverse vibration that gives at least a tenth of the ions' permittivity along it, or else the one that gives most. Where several give about a tenth, a slight change in the forces can change which that is. A negative frequency is an imaginary one. A polar distortion is one that allows a polarisation which the ions on their ideal sites wouldn't, and may be only a dopant's off-centring. Shifts are from the nearest ideal sites, less the anions' mean shift. Their polarisation has no part from the electrons, and includes that of the atoms that move around a dopant or vacancy, which isn't ferroelectricity. Space groups hold within 0.012 Å, and coordinations are Hoppe's effective ones. A cell's framework is the bonds of the cations on Ti's sites, up to 1.3 times each one's mean length. The cell counts as its phase while it keeps most of the ideal framework's bonds, gains few others, and keeps roughly its shape, so it may be tilted, distorted, or rebuilt around a dopant.", "known_errors": ["Against measurements, where the first method is judged by marks that were set beforehand. In these checks alone, a cell with any polar distortion counts as having a 1/ε of 0, since none of the measured crystals is ferroelectric.", "1/ε of titanates and KTaO₃ at room temperature, in r²SCAN+rVV10, PBEsol and the LDA: 5 values are off by a mean 46%, 61% and 32%, or with signs −43%, −61% and −12% (mark 20%). That misses. Scored again afterwards, with each polar cell's own permittivity: 5 values are off by a mean 36%, 42% and 32%, or with signs −33%, −41% and −12%.", "1/ε of rutile, titanates and BaZrO₃ under 50 K, in r²SCAN+rVV10, PBEsol and the LDA: 6 values are off by a mean 32%, 49% and 31%, or with signs −27%, −49% and −2.7% (mark 20%). That misses.", "1/ε between undoped oxides or their axes, in r²SCAN+rVV10, PBEsol and the LDA: 20 changes are off by 23%, 24% and 26% of their mean size (mark 50%); the sign is right in 20, 20 and 20 of 20 (mark 80%). That passes. Scored again afterwards, with each polar cell's own permittivity: 20 changes are off by 24%, 26% and 26% of their mean size; the sign is right in 20, 19 and 20 of 20.", "1/ε with doping or alloying, in rutile, perovskites and MgO, where Al in rutile has only a sign, in r²SCAN+rVV10, PBEsol and the LDA: 7 changes are off by 132%, 122% and 136% of their mean size (mark 50%); the sign is right in 8, 5 and 7 of 10 (mark 80%). That misses. Scored again afterwards, with each polar cell's own permittivity: 7 changes are off by 62%, 72% and 63% of their mean size; the sign is right in 8, 6 and 7 of 10.", "Whether a crystal, alloy or strained film is ferroelectric when cold, in r²SCAN+rVV10, PBEsol and the LDA: it's right in 17, 15 and 17 of 19 (mark 80%). That passes.", "SrTiO₃'s permittivity between ±1 MV/cm at room temperature, from a fit that is probably extrapolated, and which of two directions in rutile a field lowers more, in r²SCAN+rVV10, PBEsol and the LDA: 1 value is off by 39%, 54% and 17%, or with signs 39%, 54% and 17% (mark 30%); the sign is right in 1, 1 and 1 of 1 (mark 100%). That misses.", "Undoped oxides' soft modes at room temperature, in r²SCAN+rVV10, PBEsol and the LDA: 11 values are off by a mean 17%, 27% and 15%, or with signs −14%, −27% and −9% (mark 15%). That misses.", "Undoped oxides' lattice constants at room temperature, in r²SCAN+rVV10, PBEsol and the LDA: 12 values are off by a mean 0.2%, 0.3% and 1.2%, or with signs −0.2%, −0.3% and −1.2% (mark 0.5%). That passes.", "Undoped oxides' optical permittivity, which for the first method is PBEsol's on its structure, in r²SCAN+rVV10, PBEsol and the LDA: 7 values are off by a mean 15%, 16% and 15%, or with signs 15%, 16% and 15% (mark 10%). That misses.", "Undoped oxides' gaps, mostly optical ones, in HSE06, the dielectric-dependent hybrid, r²SCAN+rVV10, PBEsol and the LDA: 18 values are off by a mean 8%, 6%, 29%, 42% and 40%, or with signs −2.6%, 3.0%, −29%, −42% and −40% (mark 10%); 11 changes are off by 38%, 20%, 38%, 48% and 43% of their mean size (mark 50%); the sign is right in 10, 11, 10, 9 and 10 of 11 (mark 80%). That passes.", "A ferroelectric cell's permittivity is that of one frozen domain. So a dopant or strain that makes it more polar can lower it here, and yet raise it at room temperature, by bringing the Curie point nearer. No such permittivity has a check against measurements.", "A finer k-mesh moved a soft mode's force constant by up to 0.1 eV/Å² in rutile, anatase and SrTiO₃, which is about 3% of a permittivity of 100, and 30% of one of 1,000. Equivalent axes can differ by as much. Four cases were repeated whole on finer meshes, which moved their gaps by under 1%.", "In the first 63 repeats in Quantum ESPRESSO, with other potentials, PBEsol's 1/ε differed by a median 3%. Soft crystals differed more: KTaO₃'s permittivity was about 330 here and 2,500 there, and BaO's 109 and 75.", "A doped cell is one arrangement, and not an average over them. So the arrangement, and the cell's shape, can decide the sign of a change, and of a trend with the share.", "The learned potential slightly favours polar forms. Of the first 135 cells that were searched again from another seed, two ended lower, by 1 and 4 meV per formula unit. "], "doubts": ["Some of these results are doubtful; see the notes after them."], "static_permittivity_along_a_b_c": {"r²SCAN+rVV10": [116, 194, 116], "PBEsol": [139, 183, 139], "LDA": [1240, 510, 1240]}, "mean_static_permittivity": {"r²SCAN+rVV10": 142, "PBEsol": 154, "LDA": 990}, "principal_static_permittivities": {"r²SCAN+rVV10": [69.7, 146, 211], "PBEsol": [79.9, 171, 211], "LDA": [405, 1240, 1340]}, "optical_permittivity_along_a_b_c": {"PBEsol on the r²SCAN+rVV10 structure": [6.27, 6.3, 6.27], "PBEsol": [6.31, 6.28, 6.31], "LDA": [6.61, 6.51, 6.61]}, "along b (the most polarisable axis in PBEsol)": {"static_permittivity's_numerical_range": {"r²SCAN+rVV10": [180, 211], "PBEsol": [169, 200], "LDA": [412, 710]}, "permittivity_between_fields_of_±1_MV_per_cm": {"r²SCAN+rVV10": 257, "PBEsol": 280, "LDA": 245}, "polarisation_gained_in_each_field_uC_per_cm2": {"r²SCAN+rVV10": [35.64, 9.7], "PBEsol": [39.75, 9.57], "LDA": [30.6, 12.68]}, "energy_stored_in_each_field_J_per_cm3": {"r²SCAN+rVV10": [4.72, 4.16], "PBEsol": [4.66, 4.14], "LDA": [4.68, 4.65]}}, "soft_mode_along_a_b_c_per_cm": {"r²SCAN+rVV10": [126, 75, 126], "PBEsol": [92, 67, 92], "LDA": [41, 41, 41]}, "its_share_of_the_ions'_permittivity": {"r²SCAN+rVV10": [0.12, 0.32, 0.12], "PBEsol": [0.1, 0.37, 0.1], "LDA": [0.45, 0.3, 0.45]}, "the_cell's_lowest_and_highest_optical_vibration_per_cm": {"PBEsol": [67, 795]}, "gap_eV": {"r²SCAN+rVV10": 2.52, "PBEsol": 2.12, "LDA": 2.0, "HSE06": 3.65, "dielectric-dependent hybrid": 3.56}, "dielectric-dependent_hybrid's_share_of_exact_exchange": 0.159, "space_group": {"r²SCAN+rVV10": "Cm, with a polar distortion", "PBEsol": "Cm, with a polar distortion", "LDA": "Cm, with a polar distortion"}, "a_b_c_A": {"r²SCAN+rVV10": [3.954, 3.942, 3.954], "PBEsol": [3.94, 3.935, 3.94], "LDA": [3.9, 3.898, 3.9]}, "angles_deg": {"r²SCAN+rVV10": [89.9, 89.9, 89.9], "PBEsol": [89.9, 89.9, 89.9], "LDA": [90.0, 90.0, 90.0]}, "volume_per_formula_unit_A3": {"r²SCAN+rVV10": 61.64, "PBEsol": 61.07, "LDA": 59.29}, "mean_polar_shift_of_Ti_along_a_b_c_A": {"r²SCAN+rVV10": [-0.076, -0.056, -0.076], "PBEsol": [-0.071, -0.064, -0.071], "LDA": [-0.022, -0.036, -0.022]}, "polarisation_of_the_ions'_shifts_by_formal_charges_uC_per_cm2": {"r²SCAN+rVV10": 16.7, "PBEsol": 16.9, "LDA": 6.9}, "mean_angle_at_the_anions_that_join_octahedra_deg": {"r²SCAN+rVV10": 171.6, "PBEsol": 171.4, "LDA": 172.2}, "what_explains_them_in_r²SCAN+rVV10": {"by_element": {"La": {"mean_bond_A": 2.698, "shortest_bond_A": 2.57, "coordination": 11.7, "largest_shift_A": 0.11, "mean_PBEsol_born_charge_along_a_b_c_e": [4.16, 4.36, 4.16]}, "Ba": {"mean_bond_A": 2.805, "shortest_bond_A": 2.717, "coordination": 11.9, "largest_shift_A": 0.07, "mean_PBEsol_born_charge_along_a_b_c_e": [2.8, 2.75, 2.8]}, "Ti": {"mean_bond_A": 1.959, "shortest_bond_A": 1.851, "coordination": 5.6, "largest_shift_A": 0.16, "mean_PBEsol_born_charge_along_a_b_c_e": [6.66, 6.66, 6.66]}, "O": {"largest_shift_A": 0.18, "mean_PBEsol_born_charge_along_a_b_c_e": [-3.15, -3.16, -3.15]}}, "framework's_bonds": {"ideal": 48, "lost": 0, "new": 0}, "valence_edge": {"over_the_mean_potential_at_the_oxygen_cores_eV": 122.13, "elements'_shares": {"O": 0.98}}, "conduction_edge": {"over_the_mean_potential_at_the_oxygen_cores_eV": 124.64, "elements'_shares": {"Ti": 0.95}}}, "changes": {"from": "perovskite BaTiO₃, stress-free", "1000 over the mean static permittivity": {"r²SCAN+rVV10": -13.5, "PBEsol": -11.4, "LDA": -10.2, "methods_agree_on_the_sign": "yes"}, "the permittivity between fields of ±1 MV/cm along the most polarisable axis": {"r²SCAN+rVV10": 203.6, "PBEsol": 213.6, "LDA": -14.0, "methods_agree_on_the_sign": "no"}, "the gap, in eV": {"r²SCAN+rVV10": -0.23, "PBEsol": -0.2, "LDA": -0.13, "HSE06": -0.22, "dielectric-dependent hybrid": -0.32, "methods_agree_on_the_sign": "yes"}}, "second_code": {"method": "PBEsol in Quantum ESPRESSO 7.5, with PseudoDojo's norm-conserving potentials at 100 Ry, on VASP's PBEsol structure and k-points. It has its own optical permittivity, Born charges and forces, with the ions free only along VASP's responses to fields. A negative inverse means that this structure is unstable there.", "1000_over_each_principal_static_permittivity": {"VASP": [4.7, 5.9, 12.5], "Quantum ESPRESSO": [5.2, 6.3, 12.9]}, "mean_optical_permittivity": {"VASP": 6.3, "Quantum ESPRESSO": 6.23}, "its_pressure_less_VASP's_GPa": 0.0}, "r²SCAN+rVV10_structure": {"cell_A": [[7.908, 0.004, 0.005], [0.004, 7.885, 0.004], [0.005, 0.004, 7.908]], "fractional_positions": {"La": "0.9960 0.9957 0.9960; 0.9941 0.4953 0.9941", "Ba": "0.9988 0.9983 0.4976; 0.9984 0.4987 0.4982; 0.4976 0.9983 0.9988; 0.4982 0.4987 0.9984; 0.4971 0.4984 0.4971", "Ti": "0.2455 0.2400 0.2455; 0.2493 0.2411 0.7395; 0.2448 0.7467 0.2448; 0.2486 0.7494 0.7390; 0.7395 0.2411 0.2493; 0.7406 0.2423 0.7406; 0.7390 0.7494 0.2486; 0.7400 0.7515 0.7400", "O": "0.2422 0.2562 0.0045; 0.0045 0.2562 0.2422; 0.2367 0.0033 0.2367; 0.2451 0.2527 0.5047; 0.0036 0.2532 0.7652; 0.2365 0.0026 0.7683; 0.2424 0.7508 0.0046; 0.0046 0.7508 0.2424; 0.2480 0.5045 0.2480; 0.2452 0.7495 0.5049; 0.0038 0.7516 0.7655; 0.2441 0.5035 0.7587; 0.7652 0.2532 0.0036; 0.5047 0.2527 0.2451; 0.7683 0.0026 0.2365; 0.7572 0.2535 0.5034; 0.5034 0.2535 0.7572; 0.7664 0.0019 0.7664; 0.7655 0.7516 0.0038; 0.5049 0.7495 0.2452; 0.7587 0.5035 0.2441; 0.7574 0.7478 0.5037; 0.5037 0.7478 0.7574; 0.7603 0.5025 0.7603"}}, "notes_on_the_results": {"doubts": ["In the LDA a vibration that carries a dipole is so soft that the static permittivity along b (the most polarisable axis in PBEsol) is uncertain by more than 20%.", "The functionals differ more than twofold on the static permittivity along b (the most polarisable axis in PBEsol).", "The functionals differ more than twofold on the polarisation of its ions' shifts, so their static permittivities are for different states.", "In r²SCAN+rVV10, PBEsol and the LDA a field of 1 MV/cm seems to switch the cell to another polarisation or form, which may even lie slightly lower, so the permittivity between the fields includes that jump, and may not be reversible.", "In r²SCAN+rVV10, PBEsol and the LDA the cell is polar, so its permittivity may be a frozen ferroelectric's, and far from that at room temperature."]}, "run_times": ["a search with the learned potential PET-MAD (39 atoms): 278 s on 16 vCPUs (Intel Xeon).", "a search with the learned potential PET-MAD (39 atoms): 467 s on 32 vCPUs (AMD EPYC).", "PBEsol permittivity and Born charges by perturbation theory in Quantum ESPRESSO (39 atoms): 3,811 s on 32 vCPUs (AMD EPYC).", "PBEsol forces on displaced atoms in Quantum ESPRESSO, 3 runs (39 atoms): 646 to 939 s each on 32 vCPUs (AMD EPYC, Intel Xeon)."]}